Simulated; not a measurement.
{"formula": "Fe7SnN2", "space_group": "P4/mmm", "property": "surface energy and work function", "of": {"face": "(0 0 1)", "terminations": ["FeSn, with N at 1.94 Å beneath it as cut", "N, with 2 Fe at 0.09 Å beneath it as cut"]}, "method": {"name": "r²SCAN on a slab", "program": "dft", "known_error": "In our r²SCAN tests on four faces of Fe and Ni, work functions were 0.25 to 1.0 eV too low, and Fe's mean surface energy matched measurement; other magnets' are untested."}, "notes": ["The slab was started in the crystal's magnetic order, and no other was tried at the face.", "The surface stress is rough: in our test on one face of a metal, it went from 0.8 to 1.9 N/m with the mesh and the thickness.", "The moments are sizes, for each element's outermost atoms, however deep those lie. Each is within a sphere whose radius is about 0.4 of its atom's shortest bond, so a change in that bond at the face changes the value by that alone.", "The cut breaks 26.7 Fe–Fe (2.80 Å), 26.7 Fe–Sn (2.80 Å) and 6.7 Fe–N (1.94 Å) bonds per nm², for the two new faces together.", "The slab's two sides differ, so its energy and stress are their means, and any pair of numbers is in the order of the terminations.", "The slab is bare and stoichiometric. A learned potential (PET-OMat) chose its cut and starting positions, from which r²SCAN relaxed it, with its middle held. A reconstruction may have been missed, and no other thickness was tried.", "The values leave out spin–orbit coupling.", "The remaining notes are on the crystal's structure and ground state.", "The search of magnetic orders also led to another form, with space group P4/mmm and 11.73 Å³ per atom, which is 5 meV per atom lower.", "r²SCAN can give a metal moments that are too large, or that the real one lacks, and can choose the wrong order."], "values": {"mean_surface_energy_J_per_m2": 0.91, "work_function_eV": [4.33, 4.29], "mean_tensile_surface_stress_averaged_over_directions_N_per_m": 0.7, "outer_atoms_move_out_from_slab_middle_A": [{"Fe": -0.11, "Sn": 0.29}, {"N": 0.01}], "moment_within_spheres_of_topmost_atoms_μB": [{"Fe": 2.58}, {"Fe": 2.88}], "their_moment_within_spheres_in_the_crystal_μB": [{"Fe": 2.13}, {"Fe": 2.45}]}, "structure": {"cell": {"a": 3.87, "c": 7.703}, "sites": [["Fe", "1a", 0, 0, 0], ["Fe", "1b", 0, 0, 0.5], ["Fe", "1c", 0.5, 0.5, 0], ["Fe", "4i", 0, 0.5, 0.2364], ["Sn", "1d", 0.5, 0.5, 0.5], ["N", "2g", 0, 0, 0.2478]], "relaxed_in": "r²SCAN", "starting_structure": "a calculated one, made by putting other elements into a structure from the Materials Project or the Crystallography Open Database and relaxing it with the learned potential PET-OMat", "slab": {"atoms": 20, "thickness_A": 15.4, "surface_cell": {"a": 3.87, "b": 3.87, "gamma": 90.0}}}, "ground_state": {"method": "r²SCAN", "program": "dft", "energy_above_hull_meV_per_atom": 94, "magnetic_order": "ferromagnetic"}, "run_times": {"this_property": ["The learned potential PET-OMat, first guess at the structure, which DFT may not use (10 atoms): 8 s on 4 vCPUs (AMD EPYC).", "The learned potential PET-OMat, screening and relaxations of candidate slabs, 3 runs (at most 96 atoms): from 38 s (1 face) to 3.4 min (12 faces) on 16 vCPUs, summing to 5.0 min.", "r²SCAN relaxation in a fixed cell, 5 runs (spin-polarised, cell with vacuum): from 1.9 min (20 atoms, 100 k-points, 6 steps) to 22 min (60 atoms, 25 k-points, 12 steps) on 16 vCPUs (Intel Xeon), summing to 35 min.", "r²SCAN single point, 9 runs (spin-polarised): from 28 s (10 atoms, 1,764 k-points) to 6.7 min (30 atoms, 98 k-points, cell with vacuum) on 16 vCPUs (Intel Xeon), summing to 26 min.", "Together these used 18 vCPU-hours.", "These runs were for 5 cuts of its faces together."]}}